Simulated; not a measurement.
{"material": "amorphous Al₀.₆Ge₀.₄O₁.₇ on 4H-SiC", "family": "amorphous insulators on GaN and silicon carbide", "design": {"channel": "4H-SiC", "host": "Al", "guest": "Ge", "share": 0.4, "nitrogen": 0}, "what": "one periodic stack of amorphous Al₀.₆Ge₀.₄O₁.₇ and 4H-SiC(0001), with two interfaces", "formula": "Al24C120Ge16H24O80Si120", "method": "Quenched from the melt with the learned potential PET-MAD, and partly relaxed in r²SCAN with the channel's inner planes held. The barriers use this stack's line-up, HSE06 edges for the channel, and dielectric-dependent PBE0 edges for the vibrating glass. The channel is two mirrored halves, whose backs are capped with hydrogen and face each other across a gap.", "check_against_measurements": {"summary": "Barriers for holes were compared with 18 photoemission values from three groups, mostly of simple oxides on GaN. A change of insulator within one group's values was 0.63 eV off, against 1.03 eV for predicting no change, but among the metal oxides alone it was hardly better than predicting no change. Barriers for electrons failed the same check (1.6 eV off, no better than no change), and oxynitrides, the interface's own dipole and the other properties are unchecked.", "properties": {"barrier for holes": {"bar": "missed, with an error in a change of 0.63 eV, where 0.5 was allowed and predicting no change gives 1.03", "least_change_taken_as_resolved": "0.65 eV"}}, "failed": {"barrier for electrons": "an error in a change of 1.63 eV, against a bar of 0.50 and 1.60 for predicting no change"}}, "known_limit": "Against 12 measured cases on GaN and SiC, ten of this method's conduction edges were within about 0.8 eV, as often high as low. MgO's was about 3 eV too low, and that of an oxide of Al and Ti 1.5 eV too high. So a change in the barrier for electrons between insulators was no better than predicting none.", "caveats": ["By our own rule, a cell is partly crystallised if its cations' strongest Bragg peak is over half a perfect crystal's. Glassy ones have 0.15 to 0.4 of it, and some lie between.", "The hybrid's gaps of these glasses can miss those of real films by about 2 eV either way. Silica's is 9.9 eV against a measured 8.9 (Afanas'ev and Stesmans, 2000), and MgO's barriers on GaN are 2.3 eV for holes and 0.1 for electrons, against a measured 1.2 and 2.8 (Supardan and colleagues, 2019)."], "against_photoemission": "This very pair wasn't compared. In the check's Al₂O₃ on 4H-SiC, the insulator's conduction edge over the channel's valence edge is 0.82 eV below one group's measured value, and the barrier for holes is 0.71 eV above one group's measured value. This design may miss by another amount.", "quench_ps": 14.1, "partly_crystallised": false, "strongest_bragg_peak_of_the_cations": 0.245, "barriers_ev": {"electrons": -0.165, "holes": 3.802}, "r2scan_gap_at_one_k_point_ev": 1.817, "largest_force_left_ev_angstrom": 0.05, "structure_from_learned_potential": {"lattice_angstrom": [[9.228, 5.328, 0.0], [-9.228, 5.328, 0.0], [0.0, 0.0, 44.855]], "sites_fractional": [["Si", 0.0035, 0.5089, 0.6117], ["Si", 0.1654, 0.8402, 0.6101], ["Si", 0.9998, 0.0027, 0.6116], ["Si", 0.1653, 0.3312, 0.6136], ["Si", 0.3334, 0.677, 0.6112], ["Si", 0.3356, 0.173, 0.6104], ["Si", 0.5059, 0.5033, 0.6111], ["Si", 0.6611, 0.8341, 0.6133], ["Si", 0.4973, 0.0058, 0.6108], ["Si", 0.6674, 0.3332, 0.6089], ["Si", 0.8302, 0.6677, 0.6107], ["Si", 0.835, 0.172, 0.6127], ["C", 0.1672, 0.6728, 0.5965], ["C", 0.3319, 0.0042, 0.5962], ["C", 0.1674, 0.1693, 0.5968], ["C", 0.3344, 0.5041, 0.5998], ["C", 0.4999, 0.8394, 0.5971], ["C", 0.502, 0.3369, 0.5958], ["C", 0.6674, 0.6712, 0.5971], ["C", 0.8307, 0.0014, 0.5986], ["C", 0.6666, 0.1668, 0.5966], ["C", 0.8344, 0.5028, 0.5972], ["C", 0.9966, 0.8338, 0.597], ["C", 0.0028, 0.3397, 0.5984], ["Si", 0.1668, 0.6674, 0.5548], ["Si", 0.3329, 0.0006, 0.5546], ["Si", 0.1667, 0.1673, 0.5551], ["Si", 0.3331, 0.5004, 0.5561], ["Si", 0.5003, 0.8347, 0.5551], ["Si", 0.5, 0.3339, 0.5544], ["Si", 0.667, 0.6679, 0.5551], ["Si", 0.8324, 0.0, 0.556], ["Si", 0.6667, 0.166, 0.5548], ["Si", 0.8338, 0.5005, 0.5549], ["Si", 0.9991, 0.8333, 0.5549], ["Si", 0.0007, 0.3345, 0.5558], ["C", 0.1667, 0.5, 0.5409], ["C", 0.3333, 0.8333, 0.5409], ["C", 0.1667, 1.0, 0.5409], ["C", 0.3333, 0.3333, 0.5409], ["C", 0.5, 0.6667, 0.5409], ["C", 0.5, 0.1667, 0.5409], ["C", 0.6667, 0.5, 0.5409], ["C", 0.8333, 0.8333, 0.5409], ["C", 0.6667, 1.0, 0.5409], ["C", 0.8333, 0.3333, 0.5409], ["C", 0.0, 0.6667, 0.5409], ["C", 0.0, 0.1667, 0.5409], ["Si", 0.1667, 0.5, 0.4987], ["Si", 0.3333, 0.8333, 0.4987], ["Si", 0.1667, 1.0, 0.4987], ["Si", 0.3333, 0.3333, 0.4987], ["Si", 0.5, 0.6667, 0.4987], ["Si", 0.5, 0.1667, 0.4987], ["Si", 0.6667, 0.5, 0.4987], ["Si", 0.8333, 0.8333, 0.4987], ["Si", 0.6667, 1.0, 0.4987], ["Si", 0.8333, 0.3333, 0.4987], ["Si", 0.0, 0.6667, 0.4987], ["Si", 0.0, 0.1667, 0.4987], ["C", 0.1667, 0.6667, 0.4846], ["C", 0.3333, 0.0, 0.4846], ["C", 0.1667, 0.1667, 0.4846], ["C", 0.3333, 0.5, 0.4846], ["C", 0.5, 0.8333, 0.4846], ["C", 0.5, 0.3333, 0.4846], ["C", 0.6667, 0.6667, 0.4846], ["C", 0.8333, 0.0, 0.4846], ["C", 0.6667, 0.1667, 0.4846], ["C", 0.8333, 0.5, 0.4846], ["C", 0.0, 0.8333, 0.4846], ["C", 0.0, 0.3333, 0.4846], ["Si", 0.1667, 0.6667, 0.4425], ["Si", 0.3333, 0.0, 0.4425], ["Si", 0.1667, 0.1667, 0.4425], ["Si", 0.3333, 0.5, 0.4425], ["Si", 0.5, 0.8333, 0.4425], ["Si", 0.5, 0.3333, 0.4425], ["Si", 0.6667, 0.6667, 0.4425], ["Si", 0.8333, 0.0, 0.4425], ["Si", 0.6667, 0.1667, 0.4425], ["Si", 0.8333, 0.5, 0.4425], ["Si", 0.0, 0.8333, 0.4425], ["Si", 0.0, 0.3333, 0.4425], ["C", 1.0, 0.5, 0.4286], ["C", 0.1667, 0.8333, 0.4286], ["C", 0.0, 0.0, 0.4286], ["C", 0.1667, 0.3333, 0.4286], ["C", 0.3333, 0.6667, 0.4286], ["C", 0.3333, 0.1667, 0.4286], ["C", 0.5, 0.5, 0.4286], ["C", 0.6667, 0.8333, 0.4286], ["C", 0.5, 1.0, 0.4286], ["C", 0.6667, 0.3333, 0.4286], ["C", 0.8333, 0.6667, 0.4286], ["C", 0.8333, 0.1667, 0.4286], ["Si", 1.0, 0.5, 0.3864], ["Si", 0.1667, 0.8333, 0.3864], ["Si", 0.0, 0.0, 0.3864], ["Si", 0.1667, 0.3333, 0.3864], ["Si", 0.3333, 0.6667, 0.3864], ["Si", 0.3333, 0.1667, 0.3864], ["Si", 0.5, 0.5, 0.3864], ["Si", 0.6667, 0.8333, 0.3864], ["Si", 0.5, 1.0, 0.3864], ["Si", 0.6667, 0.3333, 0.3864], ["Si", 0.8333, 0.6667, 0.3864], ["Si", 0.8333, 0.1667, 0.3864], ["C", 0.1667, 0.6667, 0.3724], ["C", 0.3333, 0.0, 0.3724], ["C", 0.1667, 0.1667, 0.3724], ["C", 0.3333, 0.5, 0.3724], ["C", 0.5, 0.8333, 0.3724], ["C", 0.5, 0.3333, 0.3724], ["C", 0.6667, 0.6667, 0.3724], ["C", 0.8333, 0.0, 0.3724], ["C", 0.6667, 0.1667, 0.3724], ["C", 0.8333, 0.5, 0.3724], ["C", 0.0, 0.8333, 0.3724], ["C", 0.0, 0.3333, 0.3724], ["H", 0.1667, 0.6667, 0.3485], ["H", 0.3333, 0.0, 0.3485], ["H", 0.1667, 0.1667, 0.3485], ["H", 0.3333, 0.5, 0.3485], ["H", 0.5, 0.8333, 0.3485], ["H", 0.5, 0.3333, 0.3485], ["H", 0.6667, 0.6667, 0.3485], ["H", 0.8333, 0.0, 0.3485], ["H", 0.6667, 0.1667, 0.3485], ["H", 0.8333, 0.5, 0.3485], ["H", 0.0, 0.8333, 0.3485], ["H", 0.0, 0.3333, 0.3485], ["Si", 0.0062, 0.5016, 0.0007], ["Si", 0.1674, 0.837, 0.9994], ["Si", 0.9963, 0.002, 0.9998], ["Si", 0.1624, 0.3295, 0.9998], ["Si", 0.3325, 0.6669, 0.0008], ["Si", 0.3333, 0.1693, 0.9987], ["Si", 0.5005, 0.4988, 0.9995], ["Si", 0.6658, 0.8321, 0.0005], ["Si", 0.504, 0.0034, 0.9983], ["Si", 0.665, 0.3345, 0.9995], ["Si", 0.8381, 0.6722, 0.9985], ["Si", 0.8305, 0.1703, 0.0012], ["C", 0.1689, 0.67, 0.0145], ["C", 0.3357, 0.0026, 0.0127], ["C", 0.1652, 0.1655, 0.0136], ["C", 0.3323, 0.4983, 0.0133], ["C", 0.4998, 0.8339, 0.0134], ["C", 0.5005, 0.335, 0.014], ["C", 0.6681, 0.6659, 0.0136], ["C", 0.8298, 0.0012, 0.0142], ["C", 0.6658, 0.1701, 0.0145], ["C", 0.8356, 0.5025, 0.0121], ["C", 0.0002, 0.8368, 0.0139], ["C", 0.9998, 0.3334, 0.015], ["Si", 0.1673, 0.6675, 0.0563], ["Si", 0.3339, 0.0006, 0.0553], ["Si", 0.1664, 0.1661, 0.0558], ["Si", 0.3331, 0.4993, 0.0558], ["Si", 0.4999, 0.8337, 0.0559], ["Si", 0.5001, 0.3336, 0.0559], ["Si", 0.6672, 0.6663, 0.0558], ["Si", 0.8326, 0.0001, 0.0562], ["Si", 0.6662, 0.1673, 0.0562], ["Si", 0.8335, 0.5005, 0.0554], ["Si", 0.0, 0.8341, 0.0558], ["Si", 0.0, 0.3333, 0.0565], ["C", 0.1667, 0.5, 0.07], ["C", 0.3333, 0.8333, 0.07], ["C", 0.1667, 1.0, 0.07], ["C", 0.3333, 0.3333, 0.07], ["C", 0.5, 0.6667, 0.07], ["C", 0.5, 0.1667, 0.07], ["C", 0.6667, 0.5, 0.07], ["C", 0.8333, 0.8333, 0.07], ["C", 0.6667, 1.0, 0.07], ["C", 0.8333, 0.3333, 0.07], ["C", 0.0, 0.6667, 0.07], ["C", 0.0, 0.1667, 0.07], ["Si", 0.1667, 0.5, 0.1123], ["Si", 0.3333, 0.8333, 0.1123], ["Si", 0.1667, 1.0, 0.1123], ["Si", 0.3333, 0.3333, 0.1123], ["Si", 0.5, 0.6667, 0.1123], ["Si", 0.5, 0.1667, 0.1123], ["Si", 0.6667, 0.5, 0.1123], ["Si", 0.8333, 0.8333, 0.1123], ["Si", 0.6667, 1.0, 0.1123], ["Si", 0.8333, 0.3333, 0.1123], ["Si", 0.0, 0.6667, 0.1123], ["Si", 0.0, 0.1667, 0.1123], ["C", 0.1667, 0.6667, 0.1263], ["C", 0.3333, 0.0, 0.1263], ["C", 0.1667, 0.1667, 0.1263], ["C", 0.3333, 0.5, 0.1263], ["C", 0.5, 0.8333, 0.1263], ["C", 0.5, 0.3333, 0.1263], ["C", 0.6667, 0.6667, 0.1263], ["C", 0.8333, 0.0, 0.1263], ["C", 0.6667, 0.1667, 0.1263], ["C", 0.8333, 0.5, 0.1263], ["C", 0.0, 0.8333, 0.1263], ["C", 0.0, 0.3333, 0.1263], ["Si", 0.1667, 0.6667, 0.1684], ["Si", 0.3333, 0.0, 0.1684], ["Si", 0.1667, 0.1667, 0.1684], ["Si", 0.3333, 0.5, 0.1684], ["Si", 0.5, 0.8333, 0.1684], ["Si", 0.5, 0.3333, 0.1684], ["Si", 0.6667, 0.6667, 0.1684], ["Si", 0.8333, 0.0, 0.1684], ["Si", 0.6667, 0.1667, 0.1684], ["Si", 0.8333, 0.5, 0.1684], ["Si", 0.0, 0.8333, 0.1684], ["Si", 0.0, 0.3333, 0.1684], ["C", 1.0, 0.5, 0.1823], ["C", 0.1667, 0.8333, 0.1823], ["C", 0.0, 0.0, 0.1823], ["C", 0.1667, 0.3333, 0.1823], ["C", 0.3333, 0.6667, 0.1823], ["C", 0.3333, 0.1667, 0.1823], ["C", 0.5, 0.5, 0.1823], ["C", 0.6667, 0.8333, 0.1823], ["C", 0.5, 1.0, 0.1823], ["C", 0.6667, 0.3333, 0.1823], ["C", 0.8333, 0.6667, 0.1823], ["C", 0.8333, 0.1667, 0.1823], ["Si", 1.0, 0.5, 0.2245], ["Si", 0.1667, 0.8333, 0.2245], ["Si", 0.0, 0.0, 0.2245], ["Si", 0.1667, 0.3333, 0.2245], ["Si", 0.3333, 0.6667, 0.2245], ["Si", 0.3333, 0.1667, 0.2245], ["Si", 0.5, 0.5, 0.2245], ["Si", 0.6667, 0.8333, 0.2245], ["Si", 0.5, 1.0, 0.2245], ["Si", 0.6667, 0.3333, 0.2245], ["Si", 0.8333, 0.6667, 0.2245], ["Si", 0.8333, 0.1667, 0.2245], ["C", 0.1667, 0.6667, 0.2386], ["C", 0.3333, 0.0, 0.2386], ["C", 0.1667, 0.1667, 0.2386], ["C", 0.3333, 0.5, 0.2386], ["C", 0.5, 0.8333, 0.2386], ["C", 0.5, 0.3333, 0.2386], ["C", 0.6667, 0.6667, 0.2386], ["C", 0.8333, 0.0, 0.2386], ["C", 0.6667, 0.1667, 0.2386], ["C", 0.8333, 0.5, 0.2386], ["C", 0.0, 0.8333, 0.2386], ["C", 0.0, 0.3333, 0.2386], ["H", 0.1667, 0.6667, 0.2624], ["H", 0.3333, 0.0, 0.2624], ["H", 0.1667, 0.1667, 0.2624], ["H", 0.3333, 0.5, 0.2624], ["H", 0.5, 0.8333, 0.2624], ["H", 0.5, 0.3333, 0.2624], ["H", 0.6667, 0.6667, 0.2624], ["H", 0.8333, 0.0, 0.2624], ["H", 0.6667, 0.1667, 0.2624], ["H", 0.8333, 0.5, 0.2624], ["H", 0.0, 0.8333, 0.2624], ["H", 0.0, 0.3333, 0.2624], ["O", 0.1392, 0.3172, 0.9636], ["Al", 0.4942, 0.6486, 0.9436], ["O", 0.7002, 0.6432, 0.7527], ["O", 0.3556, 0.5275, 0.751], ["O", 0.5282, 0.5074, 0.6472], ["O", 0.5523, 0.0419, 0.7518], ["O", 0.9628, 0.1402, 0.6966], ["O", 0.6613, 0.8111, 0.9636], ["O", 0.6444, 0.7248, 0.9157], ["O", 0.1062, 0.642, 0.9167], ["O", 0.1318, 0.0422, 0.7017], ["O", 0.5238, 0.1865, 0.9166], ["Ge", 0.6402, 0.744, 0.8773], ["Al", 0.5174, 0.2195, 0.8788], ["Ge", 0.7956, 0.0833, 0.8876], ["O", 0.8813, 0.4954, 0.8739], ["O", 0.8765, 0.0342, 0.9171], ["O", 0.6484, 0.3226, 0.9622], ["Al", 0.1376, 0.5498, 0.6812], ["Al", 0.2574, 0.5645, 0.7773], ["O", 0.4549, 0.8575, 0.6949], ["Al", 0.8723, 0.2401, 0.6852], ["O", 0.666, 0.3247, 0.6453], ["Ge", 0.0339, 0.6371, 0.8446], ["O", 0.5321, 0.0178, 0.9628], ["O", 0.5765, 0.379, 0.8516], ["Al", 0.8341, 0.8545, 0.9397], ["Ge", 0.9776, 0.0946, 0.7337], ["Al", 0.3143, 0.879, 0.6735], ["O", 0.1737, 0.7549, 0.8162], ["Ge", 0.5107, 0.2033, 0.6672], ["O", 0.7687, 0.2034, 0.9095], ["Al", 0.3041, 0.9105, 0.8421], ["O", 0.6359, 0.1633, 0.86], ["O", 0.4716, 0.9636, 0.8129], ["O", 0.9944, 0.6846, 0.7565], ["O", 0.4118, 0.2013, 0.7482], ["O", 0.0267, 0.5092, 0.9647], ["O", 0.3344, 0.7071, 0.6475], ["Ge", 0.5997, 0.9971, 0.7156], ["O", 0.2257, 0.3375, 0.8629], ["O", 0.3533, 0.1868, 0.6468], ["O", 0.1822, 0.9709, 0.7877], ["O", 0.9946, 0.4084, 0.6981], ["Al", 0.6527, 0.1706, 0.9414], ["O", 0.0477, 0.364, 0.9167], ["O", 0.0459, 0.167, 0.8079], ["O", 0.6889, 0.1625, 0.6982], ["O", 0.8302, 0.6577, 0.6486], ["O", 0.3595, 0.63, 0.8104], ["Al", 0.7553, 0.5267, 0.8527], ["Al", 0.9754, 0.8573, 0.8762], ["O", 0.1586, 0.832, 0.9637], ["Al", 0.3516, 0.4361, 0.8894], ["O", 0.1034, 0.8105, 0.8629], ["O", 0.3087, 0.5686, 0.6909], ["Al", 0.5824, 0.2344, 0.7586], ["Al", 0.9564, 0.2578, 0.7868], ["O", 0.5714, 0.3577, 0.6928], ["O", 0.9105, 0.9242, 0.7517], ["O", 0.8392, 0.1854, 0.6481], ["Ge", 0.8178, 0.5798, 0.7409], ["Ge", 0.3016, 0.1551, 0.7174], ["O", 0.7758, 0.7034, 0.8645], ["Al", 0.1034, 0.1477, 0.6721], ["O", 0.3418, 0.1911, 0.9631], ["Al", 0.971, 0.3955, 0.8839], ["O", 0.0105, 0.0054, 0.6471], ["Al", 0.9966, 0.6887, 0.6693], ["Al", 0.4796, 0.72, 0.6736], ["O", 0.0178, 0.5446, 0.6482], ["Al", 0.9781, 0.1939, 0.9428], ["Ge", 0.1751, 0.137, 0.7872], ["O", 0.3336, 0.5469, 0.9177], ["O", 0.856, 0.6956, 0.9615], ["Ge", 0.3229, 0.6419, 0.8468], ["O", 0.8801, 0.5912, 0.8231], ["O", 0.8954, 0.1764, 0.7523], ["O", 0.7363, 0.3992, 0.7503], ["O", 0.8358, 0.6137, 0.7004], ["O", 0.8279, 0.1817, 0.9642], ["O", 0.7978, 0.1837, 0.8079], ["O", 0.5024, 0.4991, 0.962], ["Al", 0.4509, 0.2562, 0.8244], ["O", 0.1229, 0.5344, 0.8559], ["O", 0.9312, 0.2256, 0.8647], ["Ge", 0.7193, 0.8174, 0.7515], ["O", 0.6298, 0.8099, 0.649], ["O", 0.3602, 0.8051, 0.8623], ["O", 0.4762, 0.0177, 0.6476], ["O", 0.3263, 0.2723, 0.8044], ["O", 0.4622, 0.6073, 0.8653], ["O", 0.5572, 0.6138, 0.6983], ["Ge", 0.6336, 0.1337, 0.822], ["Ge", 0.3778, 0.4892, 0.7151], ["O", 0.9559, 0.8199, 0.9146], ["O", 0.3384, 0.6581, 0.9634], ["O", 0.6816, 0.9206, 0.8678], ["O", 0.4519, 0.3646, 0.9043], ["O", 0.3713, 0.1033, 0.8507], ["O", 0.6954, 0.9031, 0.7194], ["O", 0.0825, 0.4399, 0.7857], ["O", 0.9713, 0.0065, 0.9634], ["O", 0.3042, 0.3124, 0.7019], ["O", 0.2908, 0.7626, 0.7662], ["Al", 0.4821, 0.306, 0.9396], ["O", 0.6031, 0.828, 0.7769], ["Ge", 0.1422, 0.7911, 0.7783], ["Ge", 0.167, 0.5374, 0.9368], ["Al", 0.0256, 0.7278, 0.938], ["O", 0.3877, 0.0674, 0.6947], ["O", 0.1569, 0.1801, 0.7505], ["O", 0.1594, 0.844, 0.647], ["Ge", 0.6553, 0.5348, 0.6769], ["Al", 0.4786, 0.887, 0.7779], ["O", 0.0093, 0.0175, 0.862], ["Al", 0.0698, 0.1895, 0.849], ["O", 0.1557, 0.3078, 0.6495], ["O", 0.1529, 0.7215, 0.6918], ["O", 0.5712, 0.2359, 0.7998]]}, "structure_after_r2scan": {"lattice_angstrom": [[9.228, 5.328, 0.0], [-9.228, 5.328, 0.0], [0.0, 0.0, 44.855]], "sites_fractional": [["Si", 0.0026, 0.504, 0.6112], ["Si", 0.1642, 0.8359, 0.6102], ["Si", 0.0009, 0.0011, 0.6116], ["Si", 0.1652, 0.33, 0.613], ["Si", 0.3327, 0.6737, 0.6109], ["Si", 0.3321, 0.1693, 0.6097], ["Si", 0.5047, 0.5001, 0.6108], ["Si", 0.661, 0.8306, 0.6131], ["Si", 0.4971, 0.0034, 0.6105], ["Si", 0.6655, 0.3307, 0.6089], ["Si", 0.8301, 0.6648, 0.6108], ["Si", 0.8343, 0.1691, 0.6129], ["C", 0.1664, 0.6695, 0.5965], ["C", 0.3307, 0.0013, 0.5965], ["C", 0.1663, 0.1678, 0.5964], ["C", 0.3342, 0.5023, 0.5996], ["C", 0.4997, 0.8372, 0.5973], ["C", 0.5, 0.3336, 0.5958], ["C", 0.6671, 0.6682, 0.5971], ["C", 0.8308, 0.999, 0.599], ["C", 0.6665, 0.1653, 0.5969], ["C", 0.8334, 0.4998, 0.5973], ["C", 0.9964, 0.8317, 0.5973], ["C", 0.0016, 0.3362, 0.5982], ["Si", 0.1667, 0.667, 0.5547], ["Si", 0.3326, 0.9999, 0.5545], ["Si", 0.1665, 0.167, 0.5548], ["Si", 0.3332, 0.5001, 0.5558], ["Si", 0.5003, 0.8345, 0.5551], ["Si", 0.4997, 0.3333, 0.5543], ["Si", 0.6672, 0.6674, 0.555], ["Si", 0.8324, 0.9995, 0.556], ["Si", 0.6667, 0.1657, 0.5548], ["Si", 0.8335, 0.4999, 0.5548], ["Si", 0.9989, 0.8328, 0.555], ["Si", 0.0005, 0.3338, 0.5556], ["C", 0.1667, 0.5, 0.5409], ["C", 0.3333, 0.8333, 0.5409], ["C", 0.1667, 1.0, 0.5409], ["C", 0.3333, 0.3333, 0.5409], ["C", 0.5, 0.6667, 0.5409], ["C", 0.5, 0.1667, 0.5409], ["C", 0.6667, 0.5, 0.5409], ["C", 0.8333, 0.8333, 0.5409], ["C", 0.6667, 1.0, 0.5409], ["C", 0.8333, 0.3333, 0.5409], ["C", 0.0, 0.6667, 0.5409], ["C", 0.0, 0.1667, 0.5409], ["Si", 0.1667, 0.5, 0.4987], ["Si", 0.3333, 0.8333, 0.4987], ["Si", 0.1667, 1.0, 0.4987], ["Si", 0.3333, 0.3333, 0.4987], ["Si", 0.5, 0.6667, 0.4987], ["Si", 0.5, 0.1667, 0.4987], ["Si", 0.6667, 0.5, 0.4987], ["Si", 0.8333, 0.8333, 0.4987], ["Si", 0.6667, 1.0, 0.4987], ["Si", 0.8333, 0.3333, 0.4987], ["Si", 0.0, 0.6667, 0.4987], ["Si", 0.0, 0.1667, 0.4987], ["C", 0.1667, 0.6667, 0.4846], ["C", 0.3333, 0.0, 0.4846], ["C", 0.1667, 0.1667, 0.4846], ["C", 0.3333, 0.5, 0.4846], ["C", 0.5, 0.8333, 0.4846], ["C", 0.5, 0.3333, 0.4846], ["C", 0.6667, 0.6667, 0.4846], ["C", 0.8333, 0.0, 0.4846], ["C", 0.6667, 0.1667, 0.4846], ["C", 0.8333, 0.5, 0.4846], ["C", 0.0, 0.8333, 0.4846], ["C", 0.0, 0.3333, 0.4846], ["Si", 0.1667, 0.6667, 0.4425], ["Si", 0.3333, 0.0, 0.4425], ["Si", 0.1667, 0.1667, 0.4425], ["Si", 0.3333, 0.5, 0.4425], ["Si", 0.5, 0.8333, 0.4425], ["Si", 0.5, 0.3333, 0.4425], ["Si", 0.6667, 0.6667, 0.4425], ["Si", 0.8333, 0.0, 0.4425], ["Si", 0.6667, 0.1667, 0.4425], ["Si", 0.8333, 0.5, 0.4425], ["Si", 0.0, 0.8333, 0.4425], ["Si", 0.0, 0.3333, 0.4425], ["C", 1.0, 0.5, 0.4286], ["C", 0.1667, 0.8333, 0.4286], ["C", 0.0, 0.0, 0.4286], ["C", 0.1667, 0.3333, 0.4286], ["C", 0.3333, 0.6667, 0.4286], ["C", 0.3333, 0.1667, 0.4286], ["C", 0.5, 0.5, 0.4286], ["C", 0.6667, 0.8333, 0.4286], ["C", 0.5, 1.0, 0.4286], ["C", 0.6667, 0.3333, 0.4286], ["C", 0.8333, 0.6667, 0.4286], ["C", 0.8333, 0.1667, 0.4286], ["Si", 1.0, 0.5, 0.3864], ["Si", 0.1667, 0.8333, 0.3864], ["Si", 0.0, 0.0, 0.3864], ["Si", 0.1667, 0.3333, 0.3864], ["Si", 0.3333, 0.6667, 0.3864], ["Si", 0.3333, 0.1667, 0.3864], ["Si", 0.5, 0.5, 0.3864], ["Si", 0.6667, 0.8333, 0.3864], ["Si", 0.5, 1.0, 0.3864], ["Si", 0.6667, 0.3333, 0.3864], ["Si", 0.8333, 0.6667, 0.3864], ["Si", 0.8333, 0.1667, 0.3864], ["C", 0.1667, 0.6667, 0.3724], ["C", 0.3333, 0.0, 0.3724], ["C", 0.1667, 0.1667, 0.3724], ["C", 0.3333, 0.5, 0.3724], ["C", 0.5, 0.8333, 0.3724], ["C", 0.5, 0.3333, 0.3724], ["C", 0.6667, 0.6667, 0.3724], ["C", 0.8333, 0.0, 0.3724], ["C", 0.6667, 0.1667, 0.3724], ["C", 0.8333, 0.5, 0.3724], ["C", 0.0, 0.8333, 0.3724], ["C", 0.0, 0.3333, 0.3724], ["H", 0.1667, 0.6667, 0.3485], ["H", 0.3333, 0.0, 0.3485], ["H", 0.1667, 0.1667, 0.3485], ["H", 0.3333, 0.5, 0.3485], ["H", 0.5, 0.8333, 0.3485], ["H", 0.5, 0.3333, 0.3485], ["H", 0.6667, 0.6667, 0.3485], ["H", 0.8333, 0.0, 0.3485], ["H", 0.6667, 0.1667, 0.3485], ["H", 0.8333, 0.5, 0.3485], ["H", 0.0, 0.8333, 0.3485], ["H", 0.0, 0.3333, 0.3485], ["Si", 0.0043, 0.4995, 0.0006], ["Si", 0.1673, 0.8342, 0.9994], ["Si", 0.9973, 0.9999, 0.9999], ["Si", 0.1632, 0.3283, 0.0003], ["Si", 0.3319, 0.6636, 0.0007], ["Si", 0.3339, 0.1663, 0.9986], ["Si", 0.5002, 0.4972, 0.0004], ["Si", 0.6654, 0.829, 0.0002], ["Si", 0.5036, 0.9994, 0.9983], ["Si", 0.6646, 0.3312, 0.9993], ["Si", 0.8365, 0.6692, 0.9992], ["Si", 0.8306, 0.1674, 0.001], ["C", 0.1681, 0.6673, 0.0143], ["C", 0.3357, 0.9999, 0.0126], ["C", 0.166, 0.1637, 0.0135], ["C", 0.3317, 0.4964, 0.0138], ["C", 0.4994, 0.831, 0.0132], ["C", 0.5005, 0.3322, 0.0139], ["C", 0.6681, 0.6645, 0.0141], ["C", 0.8303, 0.9992, 0.0138], ["C", 0.666, 0.1674, 0.0142], ["C", 0.8341, 0.4994, 0.0121], ["C", 0.0004, 0.835, 0.0139], ["C", 0.999, 0.3316, 0.0147], ["Si", 0.1673, 0.667, 0.0561], ["Si", 0.3339, 0.0, 0.0553], ["Si", 0.1666, 0.1657, 0.0558], ["Si", 0.3327, 0.4989, 0.056], ["Si", 0.4997, 0.833, 0.0558], ["Si", 0.5002, 0.333, 0.0559], ["Si", 0.6672, 0.6662, 0.0561], ["Si", 0.8325, 0.9996, 0.0561], ["Si", 0.6663, 0.1669, 0.0561], ["Si", 0.8331, 0.4998, 0.0555], ["Si", 0.0001, 0.834, 0.0559], ["Si", 0.9998, 0.333, 0.0564], ["C", 0.1667, 0.5, 0.07], ["C", 0.3333, 0.8333, 0.07], ["C", 0.1667, 1.0, 0.07], ["C", 0.3333, 0.3333, 0.07], ["C", 0.5, 0.6667, 0.07], ["C", 0.5, 0.1667, 0.07], ["C", 0.6667, 0.5, 0.07], ["C", 0.8333, 0.8333, 0.07], ["C", 0.6667, 1.0, 0.07], ["C", 0.8333, 0.3333, 0.07], ["C", 0.0, 0.6667, 0.07], ["C", 0.0, 0.1667, 0.07], ["Si", 0.1667, 0.5, 0.1123], ["Si", 0.3333, 0.8333, 0.1123], ["Si", 0.1667, 1.0, 0.1123], ["Si", 0.3333, 0.3333, 0.1123], ["Si", 0.5, 0.6667, 0.1123], ["Si", 0.5, 0.1667, 0.1123], ["Si", 0.6667, 0.5, 0.1123], ["Si", 0.8333, 0.8333, 0.1123], ["Si", 0.6667, 1.0, 0.1123], ["Si", 0.8333, 0.3333, 0.1123], ["Si", 0.0, 0.6667, 0.1123], ["Si", 0.0, 0.1667, 0.1123], ["C", 0.1667, 0.6667, 0.1263], ["C", 0.3333, 0.0, 0.1263], ["C", 0.1667, 0.1667, 0.1263], ["C", 0.3333, 0.5, 0.1263], ["C", 0.5, 0.8333, 0.1263], ["C", 0.5, 0.3333, 0.1263], ["C", 0.6667, 0.6667, 0.1263], ["C", 0.8333, 0.0, 0.1263], ["C", 0.6667, 0.1667, 0.1263], ["C", 0.8333, 0.5, 0.1263], ["C", 0.0, 0.8333, 0.1263], ["C", 0.0, 0.3333, 0.1263], ["Si", 0.1667, 0.6667, 0.1684], ["Si", 0.3333, 0.0, 0.1684], ["Si", 0.1667, 0.1667, 0.1684], ["Si", 0.3333, 0.5, 0.1684], ["Si", 0.5, 0.8333, 0.1684], ["Si", 0.5, 0.3333, 0.1684], ["Si", 0.6667, 0.6667, 0.1684], ["Si", 0.8333, 0.0, 0.1684], ["Si", 0.6667, 0.1667, 0.1684], ["Si", 0.8333, 0.5, 0.1684], ["Si", 0.0, 0.8333, 0.1684], ["Si", 0.0, 0.3333, 0.1684], ["C", 1.0, 0.5, 0.1823], ["C", 0.1667, 0.8333, 0.1823], ["C", 0.0, 0.0, 0.1823], ["C", 0.1667, 0.3333, 0.1823], ["C", 0.3333, 0.6667, 0.1823], ["C", 0.3333, 0.1667, 0.1823], ["C", 0.5, 0.5, 0.1823], ["C", 0.6667, 0.8333, 0.1823], ["C", 0.5, 1.0, 0.1823], ["C", 0.6667, 0.3333, 0.1823], ["C", 0.8333, 0.6667, 0.1823], ["C", 0.8333, 0.1667, 0.1823], ["Si", 1.0, 0.5, 0.2245], ["Si", 0.1667, 0.8333, 0.2245], ["Si", 0.0, 0.0, 0.2245], ["Si", 0.1667, 0.3333, 0.2245], ["Si", 0.3333, 0.6667, 0.2245], ["Si", 0.3333, 0.1667, 0.2245], ["Si", 0.5, 0.5, 0.2245], ["Si", 0.6667, 0.8333, 0.2245], ["Si", 0.5, 1.0, 0.2245], ["Si", 0.6667, 0.3333, 0.2245], ["Si", 0.8333, 0.6667, 0.2245], ["Si", 0.8333, 0.1667, 0.2245], ["C", 0.1667, 0.6667, 0.2386], ["C", 0.3333, 0.0, 0.2386], ["C", 0.1667, 0.1667, 0.2386], ["C", 0.3333, 0.5, 0.2386], ["C", 0.5, 0.8333, 0.2386], ["C", 0.5, 0.3333, 0.2386], ["C", 0.6667, 0.6667, 0.2386], ["C", 0.8333, 0.0, 0.2386], ["C", 0.6667, 0.1667, 0.2386], ["C", 0.8333, 0.5, 0.2386], ["C", 0.0, 0.8333, 0.2386], ["C", 0.0, 0.3333, 0.2386], ["H", 0.1667, 0.6667, 0.2624], ["H", 0.3333, 0.0, 0.2624], ["H", 0.1667, 0.1667, 0.2624], ["H", 0.3333, 0.5, 0.2624], ["H", 0.5, 0.8333, 0.2624], ["H", 0.5, 0.3333, 0.2624], ["H", 0.6667, 0.6667, 0.2624], ["H", 0.8333, 0.0, 0.2624], ["H", 0.6667, 0.1667, 0.2624], ["H", 0.8333, 0.5, 0.2624], ["H", 0.0, 0.8333, 0.2624], ["H", 0.0, 0.3333, 0.2624], ["O", 0.1385, 0.3143, 0.964], ["Al", 0.4905, 0.6367, 0.944], ["O", 0.6999, 0.6049, 0.7515], ["O", 0.3504, 0.4895, 0.7494], ["O", 0.526, 0.5007, 0.6472], ["O", 0.552, 0.0051, 0.7514], ["O", 0.974, 0.1308, 0.6953], ["O", 0.6621, 0.8065, 0.9634], ["O", 0.6419, 0.7066, 0.9164], ["O", 0.112, 0.633, 0.9168], ["O", 0.1204, 0.0187, 0.7035], ["O", 0.5264, 0.1665, 0.9157], ["Ge", 0.6367, 0.7066, 0.8779], ["Al", 0.5329, 0.1619, 0.8775], ["Ge", 0.7846, 0.0505, 0.8858], ["O", 0.8783, 0.4594, 0.8754], ["O", 0.8667, 0.0131, 0.917], ["O", 0.6496, 0.3133, 0.9614], ["Al", 0.1373, 0.5339, 0.6806], ["Al", 0.2522, 0.5205, 0.7767], ["O", 0.4579, 0.8426, 0.6943], ["Al", 0.8782, 0.2254, 0.6858], ["O", 0.6558, 0.3216, 0.6457], ["Ge", 0.0267, 0.5927, 0.8452], ["O", 0.5338, 0.011, 0.9628], ["O", 0.5804, 0.3233, 0.8536], ["Al", 0.8324, 0.8388, 0.94], ["Ge", 0.9889, 0.0531, 0.7296], ["Al", 0.3145, 0.8612, 0.6727], ["O", 0.1655, 0.7087, 0.8159], ["Ge", 0.4963, 0.1891, 0.6665], ["O", 0.769, 0.1878, 0.9068], ["Al", 0.2897, 0.8605, 0.8431], ["O", 0.6419, 0.0999, 0.8588], ["O", 0.4713, 0.9139, 0.8109], ["O", 0.9923, 0.6434, 0.7561], ["O", 0.4174, 0.1716, 0.7485], ["O", 0.0202, 0.5075, 0.964], ["O", 0.3339, 0.7007, 0.6477], ["Ge", 0.6089, 0.9722, 0.7151], ["O", 0.2247, 0.3074, 0.8651], ["O", 0.341, 0.1784, 0.6468], ["O", 0.1794, 0.9273, 0.7882], ["O", 0.9963, 0.3956, 0.6986], ["Al", 0.6616, 0.1611, 0.942], ["O", 0.0441, 0.3429, 0.9177], ["O", 0.0499, 0.1294, 0.8084], ["O", 0.6996, 0.1435, 0.7011], ["O", 0.8301, 0.6497, 0.649], ["O", 0.3523, 0.5797, 0.8101], ["Al", 0.75, 0.4863, 0.8545], ["Al", 0.9755, 0.8242, 0.8765], ["O", 0.1573, 0.8271, 0.9637], ["Al", 0.3472, 0.4127, 0.892], ["O", 0.0984, 0.7712, 0.8622], ["O", 0.3102, 0.5511, 0.6898], ["Al", 0.5852, 0.1969, 0.7584], ["Al", 0.958, 0.2107, 0.7853], ["O", 0.561, 0.3393, 0.693], ["O", 0.9115, 0.8787, 0.7469], ["O", 0.8366, 0.1813, 0.6483], ["Ge", 0.8167, 0.5417, 0.7395], ["Ge", 0.2957, 0.129, 0.7198], ["O", 0.7709, 0.6627, 0.8657], ["Al", 0.1218, 0.1518, 0.6711], ["O", 0.3433, 0.1815, 0.9628], ["Al", 0.9488, 0.3459, 0.8861], ["O", 0.0219, 0.0073, 0.6469], ["Al", 0.9973, 0.6747, 0.6691], ["Al", 0.4804, 0.7048, 0.6728], ["O", 0.0172, 0.533, 0.6481], ["Al", 0.9791, 0.1744, 0.9438], ["Ge", 0.1766, 0.0953, 0.7886], ["O", 0.3284, 0.533, 0.9177], ["O", 0.8545, 0.6896, 0.9622], ["Ge", 0.3158, 0.5962, 0.8463], ["O", 0.8712, 0.5459, 0.8241], ["O", 0.9033, 0.1246, 0.7514], ["O", 0.737, 0.3629, 0.7502], ["O", 0.835, 0.5829, 0.6994], ["O", 0.828, 0.1747, 0.9634], ["O", 0.7972, 0.1306, 0.8058], ["O", 0.5018, 0.498, 0.9638], ["Al", 0.4552, 0.2085, 0.8254], ["O", 0.1174, 0.4941, 0.8559], ["O", 0.9309, 0.1905, 0.8646], ["Ge", 0.7208, 0.7798, 0.7481], ["O", 0.6293, 0.8021, 0.6488], ["O", 0.3575, 0.7622, 0.8611], ["O", 0.4758, 0.0141, 0.6478], ["O", 0.3272, 0.2244, 0.8069], ["O", 0.4599, 0.5712, 0.8653], ["O", 0.5577, 0.5925, 0.6982], ["Ge", 0.6328, 0.0774, 0.8197], ["Ge", 0.3773, 0.4653, 0.7129], ["O", 0.9545, 0.7992, 0.9149], ["O", 0.3356, 0.6496, 0.9632], ["O", 0.6891, 0.8829, 0.8663], ["O", 0.4645, 0.3706, 0.9081], ["O", 0.3798, 0.0539, 0.8511], ["O", 0.6964, 0.8698, 0.7166], ["O", 0.0779, 0.3938, 0.7845], ["O", 0.9737, 0.0045, 0.9629], ["O", 0.2924, 0.2818, 0.7013], ["O", 0.2861, 0.7192, 0.7658], ["Al", 0.4851, 0.2867, 0.939], ["O", 0.5994, 0.7842, 0.7732], ["Ge", 0.1385, 0.7474, 0.7783], ["Ge", 0.1635, 0.5218, 0.9369], ["Al", 0.0256, 0.7091, 0.9394], ["O", 0.3764, 0.0493, 0.6939], ["O", 0.1646, 0.1408, 0.7516], ["O", 0.1584, 0.8329, 0.6473], ["Ge", 0.6556, 0.5144, 0.6753], ["Al", 0.4757, 0.8432, 0.7756], ["O", 0.0203, 0.9861, 0.8617], ["Al", 0.0732, 0.1581, 0.85], ["O", 0.1589, 0.3104, 0.6492], ["O", 0.1539, 0.7061, 0.6915], ["O", 0.574, 0.1902, 0.8]]}, "definitions": "The barrier for holes is the channel's valence edge less the insulator's, and that for electrons is the insulator's conduction edge less the channel's. By our own rule, the glass's valence edge passes over one filled level for every 20 anions, which in oxides usually puts it 0.2 to 0.7 eV under the highest, and with nitrogen can put it further. Its conduction edge passes over up to as many empty levels that are spread over fewer than ten atoms.", "run_times": ["r²SCAN and HSE06 on the channel's crystal (8 atoms): 8 s on 16 vCPUs (Intel Xeon).", "melt, quench and vibrations of the glass with PET-MAD, 6 runs (116 atoms): 2,377 to 3,209 s each on 4 vCPUs (AMD EPYC).", "r²SCAN relaxation of the glass in the DFT code, 6 runs (116 atoms): 170 to 387 s each on 16 vCPUs (AMD EPYC, Intel Xeon).", "levels of the glass in the DFT code, once with HSE06 and twice with dielectric-dependent PBE0, 6 runs (116 atoms): 204 to 743 s each on 16 vCPUs (AMD EPYC, Intel Xeon).", "melt and quench of the insulator on the channel with PET-MAD, 10 runs (288 atoms): 1,035 to 1,558 s each on 16 vCPUs (AMD EPYC).", "r²SCAN relaxation of the stack in the DFT code, 10 runs (384 atoms): 183 to 391 s each on 16 vCPUs (AMD EPYC, Intel Xeon)."]}